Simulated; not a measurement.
{"formula": "LaScNi10", "space_group": "Pmmm", "property": "orbital make-up of the electronic states", "method": {"name": "r²SCAN, with Löwdin's projections of the states", "program": "our DFT code", "known_error": "In our tests on 61 crystals, our DFT code and VASP agreed within 0.05 eV on a centre and 1 point on a share nine times in ten, but another choice of orbitals often changes a share by 10 to 60% of itself, and typically moves a centre by 0.1 eV, or by 0.3 for an early metal's d and 0.7 for a metal's p."}, "notes": ["Our DFT code projects the states on free atoms' orbitals, made orthogonal by Löwdin's method, and our own script averages over energy, so counts and shares are approximate.", "A shell's centre is the mean energy of the middle 80% of its filled states, over all its element's atoms, and its marks are the means around their 10% and 90% points. Its count includes its share of the bonds, so a formally empty shell has one too.", "Energies are from the Fermi level, and states are counted down to −12 eV, or −17 for La 5d and Sc 3d. A shell may have gaps between its marks, so its centre is a mean and needn't be a level. Weight in a distant band can pull a mark far out, and the centre too.", "Densities of states are of both spins, and are converged to about 5%, except beside narrow peaks and in dips. Those at the Fermi level are averaged over about 0.1 eV, so beside a steep edge they take in its tail.", "The rest of the states lies in shells that aren't named, such as most elements' outer s, or in no orbital, as between the atoms. Most metals' empty p shells aren't projected on, so their neighbours' counts and shares take in part of that weight.", "The d shells of La and Sc are wide enough to take in part of the neighbours' states, so their weight in the filled states and at the Fermi level can be too high.", "The f shell of La is empty in the free atom, so its count is mixed in from other states, and its weight in the filled states and at the Fermi level depends much on the projection.", "The remaining notes are on the crystal's structure and ground state.", "r²SCAN can give a metal moments that are too large, or that the real one lacks, and can choose the wrong order."], "values": {"filled_shells": {"La 5d": {"electrons_per_atom": 2.6, "centre_eV": -2.91, "lower_mark_eV": -5.2, "upper_mark_eV": -0.9}, "La 4f": {"electrons_per_atom": 0.3, "centre_eV": -1.86, "lower_mark_eV": -3.6, "upper_mark_eV": -0.5}, "Sc 3d": {"electrons_per_atom": 1.8, "centre_eV": -2.51, "lower_mark_eV": -4.7, "upper_mark_eV": -0.6}, "Ni 3d": {"electrons_per_atom": 8.8, "centre_eV": -1.99, "lower_mark_eV": -3.7, "upper_mark_eV": -0.6}}, "states_at_the_fermi_level_per_eV_per_atom": 0.72, "mean_states_per_eV_per_atom_in_ranges_from_the_fermi_level": {"−1.5 to 0 eV": 2.05, "−0.3 to 0 eV": 0.81, "0 to 0.3 eV": 0.72, "0 to 1.5 eV": 0.62}, "shares_at_the_fermi_level_percent": {"Ni 3d": 79, "Sc 3d": 3, "La 5d": 3, "La 4f": 1, "the rest": 14}, "states_at_the_fermi_level_per_eV_per_atom_of_its_element": {"La 5d": 0.26, "La 4f": 0.046, "Sc 3d": 0.29, "Ni 3d": 0.68}}, "structure": {"cell": {"a": 3.932, "b": 4.816, "c": 8.398}, "sites": [["La", "1a", 0, 0, 0], ["Sc", "1g", 0, 0.5, 0.5], ["Ni", "1d", 0.5, 0, 0.5], ["Ni", "1f", 0.5, 0.5, 0], ["Ni", "2q", 0, 0, 0.3432], ["Ni", "2r", 0, 0.5, 0.1815], ["Ni", "4v", 0.5, 0.255, 0.2603]], "relaxed_in": "r²SCAN", "starting_structure": "a calculated one from the Alexandria database"}, "ground_state": {"method": "r²SCAN", "program": "our DFT code", "energy_above_hull_meV_per_atom": 13, "magnetic_order": "ferromagnetic"}, "notes_on_the_results": {"notes": ["Within 1.5 eV of the Fermi level the density of states, per eV and atom and averaged over about 0.1 eV, is highest (2.83) at −0.90 eV. Within 1.5 eV of the Fermi level it is lowest (0.42) at +0.85 eV."]}, "run_times": {"this_property": ["Our DFT code, r²SCAN single point with density of states (12 atoms, 360 k-points, 1,904-point k-mesh for the density of states, spin-polarised): 2.5 min on 16 vCPUs (Intel Xeon)."]}}